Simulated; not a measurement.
{"formula": "Ca2MnFeO5", "space_group": "Pnma", "property": "surface energy and band edges", "of": {"face": "(0 1 0)", "terminations": ["O, with Ca at 0.49 Å beneath it as cut", "FeO, with O at 1.66 Å beneath it as cut"]}, "method": {"name": "r²SCAN+U (U = 1.7 eV on Mn and 2.5 eV on Fe) on a slab", "program": "dft"}, "notes": ["The cut breaks 7.0 Ca–O (2.34 Å) and 7.0 Fe–O (1.85 Å) bonds per nm², for the two new faces together.", "The slab's two sides differ, so its energy and stress are their means, and any pair of numbers is in the order of the terminations.", "With a U, the d or f electrons at a face may have several states, and no other was sought.", "The slab is bare and stoichiometric. A learned potential (PET-OMat) chose its cut.", "The remaining notes are on the crystal's structure and ground state.", "In our tests on oxides, the gap in r²SCAN with a U missed measured ones by 0.5 eV on average, and was about as often too wide as too narrow.", "r²SCAN+U can choose the wrong magnetic order, or give one to a crystal that really has none."], "caution": "Some of these results are doubtful; see the notes after them.", "structure": {"cell": {"a": 5.283, "b": 15.433, "c": 5.426}, "sites": [["Ca", "8d", 0.0228, 0.1109, 0.4804], ["Mn", "4a", 0, 0, 0], ["Fe", "4c", 0.0534, 0.25, 0.9404], ["O", "4c", 0.4121, 0.25, 0.8854], ["O", "8d", 0.0288, 0.6425, 0.9319], ["O", "8d", 0.226, 0.5142, 0.2749]], "relaxed_in": "r²SCAN+U (U = 1.7 eV on Mn and 2.5 eV on Fe)", "starting_structure": "a calculated one from the Materials Project", "slab": {"atoms": 72, "thickness_A": 30.9, "surface_cell": {"a": 5.28, "b": 5.43, "gamma": 90.0}}}, "values": {"mean_surface_energy_J_per_m2": null, "ionisation_energy_eV": null, "electron_affinity_eV": null}, "ground_state": {"method": "r²SCAN+U", "program": "dft", "energy_above_hull_meV_per_atom": 6, "magnetic_order": "antiferromagnetic"}, "notes_on_the_results": {"notes": ["Those differ slightly, which adds to the error of any difference between the runs, and can by itself fail a check.", "As cut, the slab has an electric field inside, from a polar cut or from charge that passes between its sides, and it wasn't relaxed. Another termination of this face needn't have one. Such a field tilts a slab's levels, and makes its energy depend on its thickness. So its figures are unreliable, and none is given as a value."], "on_the_method": {"known_error": "None applies, since it gives no value."}}, "run_times": {"this_property": ["The learned potential PET-OMat, first guess at the structure, which DFT may not use (36 atoms): 10 s on 4 vCPUs (Intel Xeon).", "The learned potential PET-OMat, screening and relaxations of candidate slabs, 5 runs: from 1.8 min (at most 96 atoms, 1 face) to 9.7 min (at most 200 atoms, 10 faces) on 16 vCPUs (AMD EPYC), summing to 21 min.", "r²SCAN+U relaxation in a fixed cell, 5 runs (spin-polarised): from 80 s (36 atoms, 40 k-points, 5 steps) to 5.5 min (72 atoms, 6 k-points, cell with vacuum, 8 steps) on 16 vCPUs (AMD EPYC), summing to 16 min.", "r²SCAN+U single point, 10 runs (spin-polarised): from 19 s (36 atoms, 32 k-points) to 4.5 min (36 atoms, 572 k-points) on 16 vCPUs (AMD EPYC), summing to 16 min.", "r²SCAN+U single point with band energies, 2 runs (spin-polarised): 16 s (36 atoms, 18 k-points, bands at 1 k-point) and 7.8 min (108 atoms, 8 k-points, bands at 22 k-points, cell with vacuum) on 16 vCPUs (AMD EPYC).", "HSE06 single point with band energies (36 atoms, 18 k-points, bands at 4 k-points, spin-polarised): 2.2 min on 16 vCPUs (AMD EPYC).", "HSE06 single point (72 atoms, 3 k-points, spin-polarised, cell with vacuum): 64 min on 32 vCPUs (AMD EPYC).", "r²SCAN+U single point, with its SCF unconverged (72 atoms, 16 k-points, spin-polarised, cell with vacuum): 51 min on 16 vCPUs (AMD EPYC).", "r²SCAN+U single point, with its SCF unconverged, 4 runs (spin-polarised, cell with vacuum): from 24 min (108 atoms, 8 k-points) to 11 h (72 atoms, 16 k-points) on 32 vCPUs, summing to 20 h.", "r²SCAN+U single point (72 atoms, 16 k-points, spin-polarised, cell with vacuum): 19 min on 16 vCPUs (AMD EPYC).", "r²SCAN+U single point, 3 runs (spin-polarised, cell with vacuum): from 70 min (72 atoms, 110 k-points) to 13 h (108 atoms, 8 k-points) on 32 vCPUs (Intel Xeon), summing to 16 h.", "r²SCAN+U single point, out of memory, 2 runs (spin-polarised, cell with vacuum): 12 s (72 atoms, 110 k-points) and 37 s (108 atoms, 44 k-points) on 32 vCPUs.", "Together these used 1234 vCPU-hours.", "These runs were for 4 cuts of its faces together."]}}